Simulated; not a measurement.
{"formula": "C16H10CdN4O4S2", "space_group": "P-1", "property": "Bader charges", "method": {"name": "r²SCAN+rVV10, with Bader's analysis of the density", "program": "our DFT code", "known_error": "In our tests on over 100 crystals, our DFT code's and VASP's mean charges of an element differed by 0.01 e in the median, and by about 0.3 e at most, in perchlorates, where our DFT code's match a calculation with all the electrons."}, "notes": ["Sites are numbered by element in the order of the structure's list, and are given only where an element's atoms differ by 0.05 e or more.", "A Bader charge is not an oxidation state: in a salt it's usually smaller, and in an alloy it also counts how the atoms share the space.", "Our own script averages the atoms' charges, and gives any maximum of the density on a bond between two like atoms of a non-metal or metalloid to those atoms.", "The remaining notes are on the crystal's structure and ground state.", "The gap in r²SCAN+rVV10 is typically 20 to 30% too narrow, by our tests."], "structure": {"cell": {"a": 8.248, "b": 9.696, "c": 10.641, "alpha": 77.69, "beta": 83.65, "gamma": 77.16}, "sites": [["Cd", "2i", 0.2339, 0.0419, 0.4913], ["C", "2i", 0.0117, 0.2753, 0.2704], ["C", "2i", 0.0599, 0.5065, 0.3056], ["C", "2i", 0.0669, 0.6425, 0.3234], ["C", "2i", 0.1531, 0.38, 0.3777], ["C", "2i", 0.1743, 0.652, 0.4126], ["C", "2i", 0.1796, 0.7924, 0.4434], ["C", "2i", 0.2635, 0.3915, 0.4636], ["C", "2i", 0.2737, 0.5269, 0.4794], ["C", "2i", 0.2771, 0.9268, 0.0651], ["C", "2i", 0.3412, 0.9676, 0.1629], ["C", "2i", 0.4034, 0.2107, 0.851], ["C", "2i", 0.3748, 0.8188, 1.0053], ["C", "2i", 0.4329, 0.0466, 0.6945], ["C", "2i", 0.4656, 0.2492, 0.9509], ["C", "2i", 0.4575, 0.6833, 0.8579], ["C", "2i", 0.5007, 0.0997, 0.7944], ["O", "2i", 0.0734, 0.9052, 0.4007], ["O", "2i", 0.2808, 0.0988, 0.6708], ["O", "2i", 0.2907, 0.7977, 0.5146], ["O", "2i", 0.4763, 0.0471, 0.3626], ["N", "2i", 0.0382, 0.828, 0.7693], ["N", "2i", 0.1229, 0.2529, 0.3575], ["N", "2i", 0.334, 0.7762, 0.9], ["N", "2i", 0.4518, 0.6263, 0.7544], ["H", "2i", -0.0114, 0.7397, 0.2742], ["H", "2i", -0.0022, 0.9315, 0.7231], ["H", "2i", 0.1407, 0.8071, 0.8237], ["H", "2i", 0.1566, 0.9823, 0.03], ["H", "2i", 0.2799, 0.2594, 0.819], ["H", "2i", 0.2722, 0.0572, 0.2049], ["H", "2i", 0.3384, 0.2958, 0.5178], ["H", "2i", 0.3568, 0.5375, 0.547], ["H", "2i", 0.3812, 0.6893, 0.6824], ["H", "2i", 0.4413, 0.4327, 0.2782], ["S", "2i", 0.0654, 0.5414, 0.7927], ["S", "2i", 0.3655, 0.3668, 0.0516]], "relaxed_in": "r²SCAN+rVV10", "starting_structure": "a measured one from the Crystallography Open Database"}, "values": {"mean_charges_e": {"Cd": 1.37, "C": 0.38, "O": -1.26, "N": -1.31, "H": 0.24, "S": 0.22}, "charges_of_unlike_sites_e": {"C1": 1.12, "C2": -0.21, "C3": 0.01, "C4": 0.46, "C5": 0.0, "C6": 1.66, "C7": -0.03, "C8": -0.03, "C9": 0.0, "C10": -0.02, "C11": 0.02, "C12": 0.49, "C13": 1.68, "C14": -0.21, "C15": 1.12, "C16": -0.01, "N1": -1.35, "N2": -1.32, "N3": -1.32, "N4": -1.27, "H1": 0.12, "H2": 0.5, "H3": 0.53, "H4": 0.05, "H5": 0.07, "H6": 0.07, "H7": 0.1, "H8": 0.07, "H9": 0.49, "H10": 0.44}, "mean_basin_volumes_Å3": {"Cd": 15.2, "C": 9.2, "O": 15.3, "N": 15.3, "H": 4.9, "S": 26.2}}, "ground_state": {"method": "r²SCAN+rVV10", "program": "our DFT code", "energy_above_hull_meV_per_atom": 189, "magnetic_order": "none"}, "notes_on_the_results": {"notes": ["The basins leave out 5% of the cell, where the density is under 0.001 electrons per bohr³.", "The remaining notes are on the crystal's structure and ground state.", "Its volume ends 6% smaller than in the measured structure from which it began. The calculation leaves out thermal and zero-point expansion."]}, "run_times": {"this_property": ["Our DFT code, r²SCAN+rVV10 single point with Bader charges (74 atoms, 60 k-points): 58 s on 16 vCPUs (AMD EPYC)."]}}